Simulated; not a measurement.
{"formula": "LiNbCl6", "space_group": "R-3", "property": "point defect", "of": {"defect": "Cl vacancy"}, "method": {"name": "DD-RSH-CAM supercell at one k-point, with the atoms held where r²SCAN+rVV10 left them after a search in PBEsol, and corrected for its size", "program": "VASP 6.6.1, with our DFT code for the band gap and the permittivities, and pydefect 0.10.1 for the correction", "known_error": "Seven anion vacancies' levels were 0.2 eV from measured ones on average."}, "notes": ["Charges from +1 to −1 were calculated, in a supercell of 48 atoms whose images lie 10.9 Å apart. There, at one mean-value k-point, away from Γ, VASP relaxed six defect structures with PBEsol, and then, with r²SCAN+rVV10, the best at each charge that the defect held. A relaxation stops, often at its first step in the second functional, once it is predicted to gain under 4 meV more in the first or 8 meV in the second, and that gain is counted. One that runs out of steps may have up to 50 meV left. The size correction (after Kumagai and Oba) uses a static permittivity of 13.7 to 18.7 by axis.", "VASP then ran DD-RSH-CAM on three of the defect's structures and on the perfect cell, with the atoms held. Those are the states that were stable in r²SCAN or might become so, and the hybrid hasn't tested any other charge. The valence-band top is the perfect cell's highest level, moved by r²SCAN's step from its k-point to the true top, and the gap of 4.3 eV is DD-RSH-CAM's by our DFT code. DD-RSH-CAM's share of exact exchange falls from 100% at short range to 24% at long range, which is the inverse of the crystal's electronic permittivity, and is half way between at 0.4 Å. Where a band edge is made of d levels whose shell isn't full, DD-RSH-CAM's gap can be far too wide: by 1 to 3 eV in the monoxides from MnO to NiO (Liu et al., 2020, J. Phys.: Condens. Matter 32, 015502). In our tests it is 0.7 eV too wide in TiO₂, whose shell is empty, and in LiCoO₂, whose cobalt has no moment, it is 6.5 eV where HSE06 gives 4.2.", "The remaining notes are on the crystal's structure and ground state.", "The gap of a halide in r²SCAN+rVV10 is typically 25 to 35% too narrow, by our tests."], "caution": "Some of these results are doubtful; see the notes after them.", "values": {"host_band_gap_eV": 4.26, "stable_charges": [1, 0], "further_charges_may_be_stable": true, "transition_levels": [{"charges": "+1/0", "above_valence_band_eV": 3.03, "below_conduction_band_eV": 1.23}]}, "structure": {"cell": {"a": 6.137, "c": 16.871}, "sites": [["Li", "3a", 0, 0, 0], ["Nb", "3b", 0, 0, 0.5], ["Cl", "18f", 0, 0.3153, 0.5805]], "relaxed_in": "r²SCAN+rVV10", "starting_structure": "a calculated one from the Alexandria database"}, "ground_state": {"method": "r²SCAN+rVV10", "program": "our DFT code", "energy_above_hull_meV_per_atom": 21, "magnetic_order": "none"}, "notes_on_the_results": {"notes": ["The perfect crystal gains by a distortion that a defect or a carrier set off in another calculation, so it is probably unstable at 0 K, and these numbers are for the undistorted form.", "As the Fermi level rises through the gap, the defect's charge goes from +1 to 0. (+1/0) lies 3.03 eV above the valence-band top and 1.23 eV below the conduction-band bottom. No negative state was found to be stable in the gap (but no starting structure put a second electron into the first one's distortion).", "Counting from the valence-band top, the study from r²SCAN+rVV10's energies, in HSE06's gap of 3.1 eV, has (+1/0) at 2.31 eV. That puts (+1/0) 0.82 eV below HSE06's conduction-band bottom. That study's energy at a charge of 0 isn't plain r²SCAN's, whose self-interaction tends to spread a carrier. The trapped electron's energy is taken from its orbital, as calculated in the same structure without that carrier.", "At a charge of +1, its nearest Nb (at first 2.36 Å away) moves about 0.45 Å outwards, and its nearest Li (at first 2.56 Å away) moves about 0.35 Å outwards. At a charge of 0, with one unpaired electron and 94% of the atoms' spin on one Nb, its nearest Nb (at first 2.36 Å away) moves about 0.5 Å outwards, and its nearest Li (at first 2.56 Å away) moves about 0.3 Å outwards.", "With self-interaction taken out, the study in r²SCAN traps an electron 0.82 eV from the conduction-band bottom, at a charge of 0. Methods can differ by half an eV or more on such a carrier, even on one structure."]}, "run_times": {"this_property": ["Our DFT code, r²SCAN DFPT permittivity and Born charges with their ground state (8 atoms, 98 k-points, further k-points of its own for the field's response): 21 s on 16 vCPUs (Intel Xeon).", "Our DFT code, RPA@r²SCAN dielectric matrix at one q-point with its ground state (8 atoms, 4 k-points, 765 empty bands, 150 eV screening cutoff): 11 s on 16 vCPUs (Intel Xeon).", "Our DFT code, DD-RSH-CAM single point (8 atoms, 4×4×4 k-mesh): 23 s on 16 vCPUs (AMD EPYC).", "Our DFT code, DD-RSH-CAM's screened stand-in single point with band energies (8 atoms, 4×4×4 k-mesh, bands at 3 k-points): 40 s on 16 vCPUs (Intel Xeon).", "Our DFT code, r²SCAN single point, 2 runs (8 atoms): 3 s (4×4×4 k-mesh) and 5 s (6×6×6 k-mesh) on 4 vCPUs (Intel Xeon).", "Our DFT code, r²SCAN single point with band energies, 4 runs (8 atoms): from 4 s (4×4×4 k-mesh, bands at 26 k-points) to 5 s (4×4×4 k-mesh, bands at 30 k-points) on 4 vCPUs (Intel Xeon), summing to 18 s.", "Our DFT code, HSE06 single point with band energies (8 atoms, 4×4×4 k-mesh, bands at 3 k-points): 22 s on 16 vCPUs (AMD EPYC).", "Our DFT code, r²SCAN DFPT Γ-point phonons, permittivity and Born charges with their ground state (8 atoms, 98 k-points, further k-points of its own for the field's response): 18 s on 16 vCPUs (AMD EPYC).", "pydefect, finite-size charge corrections, 9 runs: 2 to 3 s each on 4 vCPUs, summing to 21 s.", "Its runs, timed or not, include those on the perfect crystal, and the semilocal search for the defect's structures."]}}